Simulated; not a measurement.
{"formula": "C13H9CdN5S5", "space_group": "P-1", "property": "effective masses", "method": {"name": "r²SCAN+rVV10 without spin–orbit coupling or phonons, as the bare bands' conductivity masses, averaged over each edge's carriers at 300 K", "program": "The DFT code and BoltzTraP2 26.3.1"}, "notes": ["A carrier's mass is the harmonic mean over directions.", "The distance to the next band is the least at one k-point, among the states within 0.1 eV of the edge.", "A density-of-states mass gives the effective density of states at 300 K, and can lie under the conductivity mass where a band isn't parabolic.", "Values are capped at 50 mₑ. A heavier mass is only rough, and the interpolation's noise can make it far too light.", "Coordinates of k are in the reciprocal axes of the conventional cell.", "The remaining notes are on the crystal's structure and ground state.", "The gap in r²SCAN+rVV10 is typically 20 to 30% too narrow, by our tests."], "caution": "Some of these results are doubtful; see the notes after them.", "values": {"electron_mass_mₑ": "over 50", "electron_masses_by_direction_mₑ": {"at 5° from [10−1]": 23, "at 16° from the normal to the ac plane": "over 50", "at 19° from [111]": "over 50"}, "electron_mass_within_layers_mₑ": "over 50", "electron_density_of_states_mass_mₑ": 16, "effective_density_of_conduction_states_at_300_K_per_cm3": 1.5e+21, "conduction_bottom_at": "zone-boundary point k = (0, 0.5, 0)", "distance_to_the_next_conduction_band_eV": 0.04, "hole_mass_mₑ": 21, "hole_masses_by_direction_mₑ": {"at 11° from a": 16, "at 10° from the normal to the ac plane": 18, "at 8° from the normal to the ab plane": 41}, "hole_mass_within_layers_mₑ": 17, "hole_density_of_states_mass_mₑ": 14, "effective_density_of_valence_states_at_300_K_per_cm3": 1.2e+21, "valence_top_at": "near k = (0.18, 0.28, 0.23)", "distance_to_the_next_valence_band_eV": 0.0}, "structure": {"cell": {"a": 8.02, "b": 10.531, "c": 11.626, "alpha": 80.63, "beta": 74.51, "gamma": 71.71}, "sites": [["Cd", "2i", 0.1859, 0.2055, 0.4551], ["C", "2i", 0.0432, 0.7906, 0.154], ["C", "2i", 0.0577, 0.8255, 0.913], ["C", "2i", 0.0611, 0.4722, 0.6275], ["C", "2i", 0.0822, 0.2103, 1.0017], ["C", "2i", 0.145, 0.9222, 0.3868], ["C", "2i", 0.1875, 0.8285, 0.0758], ["C", "2i", 0.1943, 0.8464, 0.9539], ["C", "2i", 0.376, 0.5428, 0.3379], ["C", "2i", 0.3746, 0.9423, 0.6235], ["C", "2i", 0.4078, 0.399, 0.8311], ["C", "2i", 0.4078, 0.6271, 0.4047], ["C", "2i", 0.4703, 0.3013, 0.6502], ["C", "2i", 0.4664, 0.5306, 0.2185], ["N", "2i", 0.0713, 0.8479, 0.4497], ["N", "2i", 0.0901, 0.227, 0.8843], ["N", "2i", 0.124, 0.3779, 0.5721], ["N", "2i", 0.3055, 0.0571, 0.6046], ["N", "2i", 0.3799, 0.318, 0.7642], ["H", "2i", 0.0312, 0.7755, 0.2501], ["H", "2i", 0.059, 0.8365, 0.8186], ["H", "2i", 0.2906, 0.8451, 0.1108], ["H", "2i", 0.3054, 0.8747, 0.89], ["H", "2i", 0.2734, 0.2721, 0.8025], ["H", "2i", 0.2775, 0.4884, 0.3783], ["H", "2i", 0.3367, 0.6405, 0.4969], ["H", "2i", 0.4402, 0.2305, 0.6068], ["H", "2i", 0.4397, 0.4683, 0.1641], ["S", "2i", 0.0263, 0.3998, 0.2915], ["S", "2i", 0.2562, 0.0199, 0.2977], ["S", "2i", 0.269, 0.2286, 0.047], ["S", "2i", 0.2764, 0.4195, 0.9783], ["S", "2i", 0.4701, 0.7825, 0.6525]], "relaxed_in": "r²SCAN+rVV10", "starting_structure": "a measured one from the Crystallography Open Database"}, "ground_state": {"method": "r²SCAN+rVV10", "program": "dft", "energy_above_hull_meV_per_atom": 249, "magnetic_order": "none"}, "notes_on_the_results": {"notes": ["The conduction band comes within 0.02 eV of its bottom at a point near k = (0.18, 0.28, 0.23) too.", "Electrons, whose edge lies at the zone-boundary point k = (0, 0.5, 0): 23.0 mₑ at 5° from [10−1], 220 at 16° from the normal to the ac plane and 720 at 19° from [111], with a harmonic mean of 61. Within the layers the mass runs from 120 mₑ at 10° from a to 240 at 8° from b, with a harmonic mean of 160. Their band comes within 0.02 eV of that edge at a point near k = (0.18, 0.28, 0.23), where the gap counts as direct. Their density-of-states mass, with all bands and valleys, is 15.6 mₑ. At the edge's own wavevector, the next band lies 0.10 eV higher. Among the states within 0.1 eV of the edge, that vertical distance falls to about 0.04 eV.", "The remaining notes are on the crystal's structure and ground state.", "Its volume ends 6% smaller than in the measured structure from which it began. The calculation leaves out thermal and zero-point expansion."], "on_the_method": {"known_error": "We have no test on bands as narrow as its electrons' and holes', whose masses depend strongly on the functional, and whose real carriers often hop as small polarons."}}, "run_times": {"this_property": ["r²SCAN+rVV10 single point with band energies, 6 runs (66 atoms, 12 k-points): from 14 s (bands at 2 k-points) to 1.9 min (bands at 320 k-points) on 16 vCPUs (AMD EPYC), summing to 6.6 min.", "BoltzTraP2, band interpolation and Boltzmann transport (66 atoms, 11 bands, 279 irreducible k-points): 6 s on 4 vCPUs (AMD EPYC).", "Together these used 1.8 vCPU-hours."]}}